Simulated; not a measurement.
{"formula": "CaLaAl3O7", "space_group": "P2_1", "property": "orbital make-up of the electronic states", "method": {"name": "r²SCAN, with Löwdin's projections of the states", "program": "our DFT code", "known_error": "In our tests on 61 crystals, our DFT code and VASP agreed within 0.05 eV on a centre and 1 point on a share nine times in ten, but another choice of orbitals often changes a share by 10 to 60% of itself, and typically moves a centre by 0.1 eV, or by 0.3 for an early metal's d and 0.7 for a metal's p."}, "notes": ["Our DFT code projects the states on free atoms' orbitals, made orthogonal by Löwdin's method, and our own script averages over energy, so counts and shares are approximate.", "A shell's centre is the mean energy of the middle 80% of its filled states, over all its element's atoms, and its marks are the means around their 10% and 90% points. Its count includes its share of the bonds, so a formally empty shell has one too.", "What a shell has below the lowest energy that is counted, as in the 2s bands of N, O and F, is left out, so its count can be short.", "Energies are from the valence-band top, and states are counted down to −12 eV. A shell may have gaps between its marks, so its centre is a mean and needn't be a level. Weight in a distant band can pull a mark far out, and the centre too.", "The shares of the highest filled and the lowest empty state are means over any states that are degenerate with them. Those within 0.3 eV can differ, since a flatter band nearby can outweigh that state.", "The empty d shell of Ca is projected on for the shares, and not for the counts.", "The d shells of Ca and La are wide enough to take in part of the neighbours' states, so their weight in the filled states can be too high.", "The f shell of La is empty in the free atom, so its count is mixed in from other states, and its weight in the filled states depends much on the projection.", "r²SCAN puts the empty f levels of La too low, so their share of the lowest empty states can be too high.", "The remaining notes are on the crystal's structure and ground state.", "The gap in r²SCAN is typically 20 to 30% too narrow, by our tests."], "caution": "Some of these results are doubtful; see the notes after them.", "structure": {"cell": {"a": 5.158, "b": 7.807, "c": 7.796, "beta": 90.33}, "sites": [["Ca", "2a", 0.0209, 0, 0.4196], ["La", "2a", 0.0043, 0.6762, 0.0959], ["Al", "2a", 0.4636, 0.194, 0.5991], ["Al", "2a", 0.4579, 0.4813, 0.8853], ["Al", "2a", 0.5007, 0.8364, 0.757], ["O", "2a", 0.2064, 0.9734, 0.1057], ["O", "2a", 0.2004, 0.6922, 0.3877], ["O", "2a", 0.3109, 1.0043, 0.6728], ["O", "2a", 0.298, 0.4148, 0.0762], ["O", "2a", 0.3174, 0.233, 0.4002], ["O", "2a", 0.3061, 0.6799, 0.8534], ["O", "2a", 0.3183, 0.3487, 0.7311]], "relaxed_in": "r²SCAN", "starting_structure": "a calculated one from the Materials Project"}, "values": {"filled_shells": {"La 5d": {"electrons_per_atom": 1.1, "centre_eV": -2.12, "lower_mark_eV": -4.0, "upper_mark_eV": -0.7}, "La 4f": {"electrons_per_atom": 0.2, "centre_eV": -1.29, "lower_mark_eV": -3.3, "upper_mark_eV": -0.2}, "Al 3p": {"electrons_per_atom": 0.7, "centre_eV": -2.83, "lower_mark_eV": -4.1, "upper_mark_eV": -1.3}, "O 2p": {"electrons_per_atom": 5.2, "centre_eV": -1.77, "lower_mark_eV": -3.9, "upper_mark_eV": -0.4}}, "shares_within_0.3_eV_of_the_valence_band_top_percent": {"O 2p": 93, "Al 3p": 1, "Ca 3d": 1, "La 5d": 1, "La 4f": 1, "the rest": 3}, "shares_within_0.3_eV_of_the_conduction_band_bottom_percent": {"La 5d": 23, "O 2p": 9, "La 4f": 4, "Al 3p": 3, "Ca 3d": 2, "the rest": 59}, "shares_of_the_highest_filled_state_percent": {"O 2p": 94, "La 4f": 1, "Al 3p": 1, "La 5d": 1, "the rest": 3}, "shares_of_the_lowest_empty_state_percent": {"La 5d": 18, "O 2p": 6, "Ca 3d": 2, "La 4f": 2, "Al 3p": 1, "the rest": 71}}, "ground_state": {"method": "r²SCAN", "program": "our DFT code", "energy_above_hull_meV_per_atom": 10, "magnetic_order": "none"}, "notes_on_the_results": {"notes": ["The rest of the states lies in shells that aren't named, such as most elements' outer s, or in no orbital, as between the atoms. At the conduction-band bottom it is so large that the named shells are a poor description. Most metals' empty p shells aren't projected on, so their neighbours' counts and shares take in part of that weight.", "The remaining notes are on the crystal's structure and ground state.", "Learned potentials relaxed some other structures of this formula and put them higher, and DFT didn't calculate them, so one may still be lower."]}, "run_times": {"this_property": ["Our DFT code, r²SCAN single point with density of states, 2 runs (24 atoms, 80 k-points, 539-point k-mesh for the density of states): 70 to 74 s each on 16 vCPUs (AMD EPYC).", "Of these, the runs added for the analysis of the shells (methods run: r²SCAN) used 20 vCPU-minutes.", "Of these, the runs added for the analysis of the band edges (methods run: r²SCAN) used 19 vCPU-minutes.", "A calculation may also rest on runs that weren't added for it."]}}